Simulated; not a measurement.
{"formula": "Ba3Si4", "space_group": "Immm", "property": "optical response and colour of a metal", "method": {"name": "r²SCAN", "program": "dft", "known_error": "In our tests on 21 metals, its reflectance near 633 nm missed the measured one by 4 percentage points in the median, but by 19 to 28 in copper, TiN and AuAl₂, and in an earlier test by 38 in VN."}, "notes": ["The spectrum is that of independent particles, without local fields or spin–orbit coupling. The free electrons' damping isn't calculated, but taken as 0.1 eV. The transitions between bands are smeared by 0.1 eV, and their lifetimes, which would smooth peaks and dips, are left out.", "A reflectance is a flat surface's at normal incidence, and the colour is that of its mirror reflection in daylight. They and ε are means over polarisations. The film is free-standing and has that mean ε, and the sunlight is AM1.5G. The sphere is far smaller than the wavelength, and a value for a range is a mean over photon energy. The dip is the lowest clear local minimum from 390 to 750 nm, and its place is only rough.", "The lowest plasmon is taken as the first energy at which ε₁ rises through zero with an ε₂ under 2, or under 5 if that zero is sharp. The strongest peak of energy loss can lie far higher. Over 8 eV ε₁ often grazes zero, so the plasmon can be many eV wide, and another zero could have counted. Its energy hasn't been tested against measurement."], "values": {"unscreened_plasma_energy_of_free_electrons_eV": 2.81, "least_unscreened_plasma_energy_over_polarisations_eV": 1.72, "polarisation_of_plasmon_and_onset": "along a", "lowest_plasmon_eV": 11.21, "interband_onset_eV": null, "reflectance_percent": {"450 nm": 37, "550 nm": 34, "633 nm": 31, "650 nm": 31}, "permittivity_at_633_nm": {"ε1": 6.1, "ε2": 6.8}, "dip_in_reflectance": {"wavelength_nm": 640, "reflectance_percent": 31}, "interband_ε2": {"0.5 eV": 24, "0.75 eV": 24, "1 eV": 22, "1.25 eV": 12, "1.5 eV": 8.4, "2 eV": 6.7, "3 eV": 14, "5 eV": 6.8}, "colour_CIELAB": {"L*": 65, "a*": -2, "b*": -5, "C*": 5}, "sunlight_absorbed_by_an_opaque_piece_percent": 57, "daylight_through_a_10_nm_film_percent": 43, "width_of_hyperbolic_range_eV": 0.0, "absorption_of_a_small_sphere_in_water_um2_per_um3": {"400 to 700 nm": 12, "700 to 1350 nm": 10}, "mean_interband_ε2_from_800_to_2500_nm": 18}, "structure": {"cell": {"a": 4.091, "b": 5.096, "c": 19.181}, "sites": [["Ba", "2a", 0, 0, 0], ["Ba", "4j", 0.5, 0, 0.1833], ["Si", "4i", 0, 0, 0.4369], ["Si", "4j", 0.5, 0, 0.3696]], "relaxed_in": "r²SCAN", "starting_structure": "a calculated one from the Alexandria database"}, "ground_state": {"method": "r²SCAN", "program": "dft", "energy_above_hull_meV_per_atom": 19, "magnetic_order": "none"}, "notes_on_the_results": {"notes": ["The free electrons' plasma energy is 2.81 eV (4.0 along a, 2.2 along b and 1.7 along c). The plasmon is given for light polarised along a, where the crystal conducts best. That polarisation's ε₁ first rises through zero at 1.75 eV, but with an ε₂ of 6.9 that is too damped to count as a plasmon. The lowest zero that is sharp, or has little loss, is the plasmon at 11.21 eV.", "Up to 8 eV, the mean ε₂ of the transitions between bands has a local peak of 15 at 3.2 eV. For light polarised along a, the ε₂ of the transitions between bands is already over 1 at 0.3 eV, the lowest energy that is looked at, so no onset is given. A clear window, in which it stays under 1 just above the plasmon, is looked for only where the plasmon lies under 5 eV.", "At 633 nm, depending on the polarisation, it reflects 24% along a, 34% along b and 33% along c, a contrast of 10 points.", "Between 0.5 and 5 eV, a small sphere of it in water absorbs with its most prominent peak at 1.71 eV, where its cross-section for each volume is 13 μm² per μm³ and ε is −0.46 + 7.4i for the polarisation that absorbs most. By 5 eV that cross-section has risen further, to 74. The sphere's plasmon needs ε₁ near −3.5 and a small ε₂.", "From 3.24 eV to 5.40 eV, ε₁ is negative for one polarisation and positive for another, and that is the widest of several such stretches. But to count as hyperbolic it has to be larger in size than ε₂ in both, and no such range is 0.05 eV wide. Within that stretch it comes nearest at 3.78 eV, where ε is −5.3 + 13i along a, 4.0 + 10i along b and −1.8 + 14i along c.", "The remaining notes are on the crystal's structure and ground state.", "The crystal lies 19 meV per atom above another structure of this formula, one from the Materials Project in space group P4_2/mnm."]}, "run_times": {"this_property": ["r²SCAN single point with independent-particle optics (7 atoms, 336 k-points, 84-point k-mesh for the optics, 95 bands, k·p interpolation between the k-points): 63 s on 4 vCPUs (AMD EPYC)."]}}